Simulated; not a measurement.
{"formula": "Rb2CoPd2S4", "space_group": "Fmmm", "property": "magnetocrystalline anisotropy and orbital moments", "method": {"name": "r²SCAN with spin–orbit coupling, by second variation with a local stand-in for r²SCAN's exchange–correlation kernel in the spins' response", "program": "dft", "known_error": "Our tests hardly cover such a crystal, and so don't give its error."}, "notes": ["In the calculated order, spins are opposed in all of the Co–Co pairs at 5.92 Å and in none at 6.24 Å. The real crystal's pattern can be another.", "Orbital moments are means over a site's atoms, within atomic spheres, in second variation, and positive where parallel to the atom's spin.", "None of the insulators with first-row d³ or high-spin d⁵ ions that we set against measurement had a measured anisotropy over 0.3 meV per magnetic atom. Where the calculated one was larger, PBE and r²SCAN have differed by as much as a factor of two or three.", "The finest k-mesh has 384 points, with 228 empty bands and a smearing of 0.05 eV.", "The anisotropy is for 0 K, and includes the dipolar energy. We haven't tested the orbital moments against measurements.", "The remaining notes are on the crystal's structure and ground state.", "r²SCAN's large moments can open a gap in a chalcogenide or pnictide of Fe, Co or Ni that is really a metal, as FeSe is, though a real gap may also be over twice as wide.", "r²SCAN+rVV10 can choose the wrong magnetic order, or give one to a crystal that really has none."], "caution": "Some of these results are doubtful; see the notes after them.", "structure": {"cell": {"a": 6.238, "b": 10.057, "c": 13.486}, "sites": [["Rb", "8i", 0, 0, 0.34], ["Co", "4a", 0, 0, 0], ["Pd", "8e", 0.25, 0.25, 0], ["S", "16m", 0, 0.1606, 0.1124]], "relaxed_in": "r²SCAN+rVV10", "starting_structure": "a calculated one, made by putting other elements into a structure from the Materials Project or the Crystallography Open Database and relaxing it with the learned potential PET-OMat"}, "values": {"anisotropy_constant_MJ_per_m3": 0.35, "anisotropy_energy_meV_per_magnetic_atom": 0.46, "easy_axis": "b", "hard_axis": "c", "direction_is_clear_of_the_known_error": null, "orbital_moments_μB": {"spins along b": {"Co": 0.023}, "spins along a": {"Co": 0.021}}}, "ground_state": {"method": "r²SCAN+rVV10", "program": "dft", "energy_above_hull_meV_per_atom": 21, "magnetic_order": "antiferromagnetic"}, "notes_on_the_results": {"notes": ["These values may be far off, even in sign, since it is an insulator whose Co has 4 of one spin's d orbitals, and 3 of the other's, over 80% full.", "Spin–orbit coupling is added to the collinear state by second variation. In r²SCAN the spin moments within atomic spheres are Co ±1.08 μB. Without spin–orbit coupling, and on a rough k-mesh, the gap is about 0.9 eV.", "The easiest direction comes out as b. Spins along a cost 0.46 meV per magnetic atom more, and along c, the hardest, 0.51. The barrier between the first two is K = 0.348 MJ/m³.", "In meV per magnetic atom, the energy along a less that along b is made of +0.46 from spin–orbit coupling in second variation and +0.00 from the dipolar fields of every atom's moment, an anion's too (without a sample's shape). Half the change in each element's spin–orbit energy is Rb +0.00, Co +0.39, Pd +0.09, S −0.03. That splits what two elements cause together equally between them, and would add up to the first part if second order were exact.", "The DFT code's own check of how the spins respond is poor here, so second variation may be far off a self-consistent result."]}, "run_times": {"this_property": ["r²SCAN single point with force-theorem magnetic anisotropy, 2 runs (18 atoms, 48 k-points, spin-polarised): 70 s and 4.7 min (384-point k-mesh for the non-self-consistent bands) on 16 vCPUs (Intel Xeon).", "pymatgen, Ewald sums of magnetic dipoles: 2 s on 4 vCPUs (AMD EPYC).", "Together these used 94 vCPU-minutes."]}}